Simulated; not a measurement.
{"formula": "Mg2TiTa2N6", "space_group": "C2/m", "property": "refractive index and optical absorption", "method": {"name": "r²SCAN by independent particles, moved to HSE06's gap, without excitons, local fields, phonons or spin–orbit coupling", "program": "dft", "known_error": "In our tests on 54 crystals with direct gaps over 1.2 eV, it missed the refractive index measured below the gap by 3% on average, while Abbe numbers were about a quarter too high, and absorption near the edge was often only half the measured."}, "notes": ["The onsets share the error of HSE06's gap. In our tests on 150 semiconductors to which it gave 1 to 4 eV, HSE06 missed the measured gap by 0.3 eV on average, and was up to about 1 eV too narrow in ionic ones.", "Coordinates of k are in the reciprocal axes of the conventional cell."], "values": {"refractive_index_at_long_wavelengths": 2.9, "electronic_permittivity": 8.42, "refractive_index_at_589_nm": 3.25, "refractive_index_at_589_nm_by_polarisation": {"perpendicular to the ab plane": 2.75, "along b": 3.45, "along a": 3.5}, "birefringence_at_long_wavelengths": 0.545, "birefringence_at_589_nm": 0.746, "abbe_number": null, "onset_of_direct_absorption_at_1_per_μm_eV": 2.64, "onset_above_band_gap_eV": 0.95, "onset_of_direct_absorption_at_10_per_μm_eV": 2.8, "direct_absorption_at_589_nm_per_μm": 0, "efficiency_of_an_ideal_solar_cell_0.5_μm_thick_by_direct_absorption_percent": 6.4}, "structure": {"cell": {"a": 5.28, "b": 9.208, "c": 5.334, "beta": 108.17}, "sites": [["Mg", "4g", 0, 0.1656, 0], ["Ti", "2c", 0, 0, 0.5], ["Ta", "4h", 0, 0.3355, 0.5], ["N", "4i", 0.2496, 0, 0.2834], ["N", "8j", 0.2324, 0.1732, 0.7223]], "relaxed_in": "r²SCAN", "starting_structure": "a calculated one from the Alexandria database"}, "ground_state": {"method": "r²SCAN", "program": "dft", "energy_above_hull_meV_per_atom": 79, "magnetic_order": "none"}, "notes_on_the_results": {"notes": ["Every transition is moved up by 0.68 eV, which makes the least direct gap 2.23 eV, as in HSE06. The band gap in HSE06 is 1.70 eV, and without phonons nothing is absorbed between the two.", "The transition across r²SCAN's least direct gap, at a point near k = (0, 0.89, 0), is weak: its Kane energy 2|p|²/m is 0.02 eV, as a mean over polarisations. The first transition at that point whose mean Kane energy is 1 eV or more lies 0.97 eV higher.", "Direct absorption that is under 1 per μm, but can still matter in a thick piece, begins at the least direct gap of 2.23 eV.", "Some polarisation reaches 1 per μm at 2.59 eV, and at 2.73 eV all of them do, a spread of 0.14 eV. The first polarisation lies at 42° from a and the last at 9° from c, 57° apart.", "Up to 9 eV, the mean ε₂, smoothed by 0.1 eV, has peaks of 15 at 3.6 eV and 7.6 at 6.2 eV.", "The mean index rises by 0.4594 from 656 to 486 nm, for an Abbe number of 4.9, which doesn't count, since the crystal absorbs at or near those wavelengths.", "Sunlight (AM1.5G) offers 22.5 mA/cm² above the band gap of 1.70 eV, of which a film 500 nm thick on a mirror, with no reflection at its front, absorbs 5.1 by direct transitions. With only the radiative loss of a perfect absorber with that gap, a film's efficiency would be 6.4%. With so indirect a gap a real film also absorbs with a phonon's help, as silicon does, and could be far more efficient.", "Spin–orbit coupling, which is left out, narrows the band gap by 0.05 eV, but hardly changes the least direct one.", "The remaining notes are on the crystal's structure and ground state.", "At its size, the gap in r²SCAN is typically 20 to 40% too narrow, by our tests, and can be under half the real one."]}, "run_times": {"this_property": ["HSE06 single point with band energies (11 atoms, 5×5×5 k-mesh, bands at 7 k-points): 19 s on 16 vCPUs (AMD EPYC).", "r²SCAN single point with independent-particle optics (11 atoms, 135 k-points, 89 bands, k·p interpolation between the k-points): 55 s on 4 vCPUs (AMD EPYC).", "r²SCAN single point with independent-particle optics (11 atoms, 135 k-points, 1 k-point for the optics, 31 empty bands): 14 s on 4 vCPUs (AMD EPYC).", "Together these used 9.7 vCPU-minutes."]}}